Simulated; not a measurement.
{"formula": "Ba2Eu2Sb2O", "space_group": "I4/mmm", "property": "Bader charges", "method": {"name": "r²SCAN+rVV10, with Bader's analysis of the density", "program": "our DFT code", "known_error": "In our tests on over 100 crystals, our DFT code's and VASP's mean charges of an element differed by 0.01 e in the median, and by about 0.3 e at most, in perchlorates, where our DFT code's match a calculation with all the electrons."}, "notes": ["A Bader charge is not an oxidation state: in a salt it's usually smaller, and in an alloy it also counts how the atoms share the space.", "Our own script averages the atoms' charges, and gives any maximum of the density on a bond between two like atoms of a non-metal or metalloid to those atoms.", "Electrons between the atoms, as in an electride, count as an atom's unless the density has a maximum there.", "The values leave out spin–orbit coupling.", "The remaining notes are on the crystal's structure and ground state.", "r²SCAN can make the volume of a compound of divalent Eu 5% too small."], "caution": "The crystal's structure or ground state is in some doubt; see the notes after the results.", "structure": {"cell": {"a": 4.983, "c": 17.763}, "sites": [["Ba", "4e", 0, 0, 0.1677], ["Eu", "4c", 0, 0.5, 0], ["Sb", "4e", 0, 0, 0.3709], ["O", "2a", 0, 0, 0]], "relaxed_in": "r²SCAN+rVV10", "starting_structure": "a calculated one, made by putting other elements into a structure from the Materials Project or the Crystallography Open Database and relaxing it with the learned potential PET-OMat"}, "values": {"mean_charges_e": {"Ba": 1.29, "Eu": 1.33, "Sb": -1.88, "O": -1.46}, "mean_basin_volumes_Å3": {"Ba": 30.4, "Eu": 20.5, "Sb": 51.6, "O": 15.5}}, "ground_state": {"method": "r²SCAN+rVV10", "program": "our DFT code", "energy_above_hull_meV_per_atom": 0, "magnetic_order": "ferromagnetic", "kind_of_order_is_decided_in_this_method": false}, "notes_on_the_results": {"notes": ["The remaining notes are on the crystal's structure and ground state.", "The magnetic order is undecided, since the lowest states are too close to rank with confidence.", "r²SCAN puts europium's filled 4f states too high, which often closes a gap, and then makes its magnetic order unreliable. In that functional the crystal's electrons nearly fill whole bands, so the real one may well be a semiconductor.", "Spin–orbit coupling takes the ground state's density of states at the Fermi level from 0.10 to 0.76 per eV per atom. So large a change may come from a sharp peak, and is then unreliable.", "r²SCAN+rVV10 can choose the wrong magnetic order in a metal."]}, "run_times": {"this_property": ["Our DFT code, r²SCAN+rVV10 single point with Bader charges (7 atoms, 392 k-points, spin-polarised): 41 s on 16 vCPUs (Intel Xeon)."]}}